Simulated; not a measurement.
{"formula": "Zr4CoGe", "space_group": "P4/mcc", "property": "Bader charges", "method": {"name": "r²SCAN, with Bader's analysis of the density", "program": "our DFT code", "known_error": "In our tests on over 100 crystals, our DFT code's and VASP's mean charges of an element differed by 0.01 e in the median, and by about 0.3 e at most, in perchlorates, where our DFT code's match a calculation with all the electrons."}, "notes": ["A Bader charge is not an oxidation state: in a salt it's usually smaller, and in an alloy it also counts how the atoms share the space.", "Our own script averages the atoms' charges, and gives any maximum of the density on a bond between two like atoms of a non-metal or metalloid to those atoms.", "Electrons between the atoms, as in an electride, count as an atom's unless the density has a maximum there.", "The remaining notes are on the crystal's structure and ground state.", "r²SCAN puts the magnetic metals Cr, Fe and Co too low in energy beside many of their compounds, so one that has been made can seem unstable, most of all where that element is among its competing phases."], "caution": "The crystal's structure or ground state is in some doubt; see the notes after the results.", "structure": {"cell": {"a": 6.521, "c": 5.457}, "sites": [["Zr", "8m", 0.1523, 0.3265, 0], ["Co", "2a", 0, 0, 0.25], ["Ge", "2c", 0.5, 0.5, 0.25]], "relaxed_in": "r²SCAN", "starting_structure": "a calculated one, made by putting other elements into a structure from the Materials Project or the Crystallography Open Database and relaxing it with the learned potential PET-OMat"}, "values": {"mean_charges_e": {"Zr": 0.84, "Co": -1.82, "Ge": -1.56}, "mean_basin_volumes_Å3": {"Zr": 18.4, "Co": 19.6, "Ge": 22.7}}, "ground_state": {"method": "r²SCAN", "program": "our DFT code", "energy_above_hull_meV_per_atom": 73, "magnetic_order": "ferrimagnetic", "kind_of_order_is_decided_in_this_method": false}, "notes_on_the_results": {"notes": ["The remaining notes are on the crystal's structure and ground state.", "The magnetic order is undecided, since the lowest states are too close to rank with confidence. DFT often gives a metal weak moments that the real one lacks, so this one's may not be real."]}, "run_times": {"this_property": ["Our DFT code, r²SCAN single point with Bader charges (12 atoms, 384 k-points, spin-polarised): 45 s on 16 vCPUs (AMD EPYC)."]}}